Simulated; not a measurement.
{"series": "On fluorinated bixbyite In₂O₃(111), with 3.4 F per nm², one In atom takes one acac after another", "what_changes": "their number", "about": "These values are gathered from the members' own records, and the series may have further members that aren't given here. A pair of members is compared in the methods that have both. The methods disagree on it if two put it in opposite orders, each by more than any stated margin, and it's otherwise too close to tell if one is within that margin. Signs are counted likewise. A percentage is null where the mean size is within the margin. Agreement between methods doesn't show that they're right.", "quantities": [{"quantity": "the energy to take up the last ligand from its acid, in eV", "methods_and_checks": ["A model of a step in thermal atomic layer etching. Materials and reagents are varied systematically, so this pair needn't be a known or workable etch. Each value is the energy of its equation's right side less the left, so a large positive one is a very unfavourable step. What isn't in square brackets is a gas. Each gas is the one written molecule, though some would condense or form dimers, as those of Al and Ga do strongly. Plane-wave PAW DFT, with no zero-point terms. Learned potentials proposed the structures, r²SCAN+rVV10 converged them, and any other method is a single point on those. RPBE has no dispersion term, so can put a state that dispersion binds, as it does a large adsorbed molecule, far too high. This sort missed our check against the temperatures at which chlorosilanes and TiCl₄ begin to etch fluoride powders, which tests only an order. Over 17 cases, the energy of an atom's whole removal from one flat face in r²SCAN+rVV10 put 28 of 38 like pairs (74%) in the measured order, where the mark was 75% and chance gives 50%. Those cases rest on seven slabs, and no other ligand or sort of surface was tested. With two or more ligands on the atom, one search alone can miss a far lower form. "], "members": [{"member": "1", "note": "[surface] + Hacac → [In with 1 acac] + HF. With 1 acac, 1 of the surface's own F has gone to a new site, and that state's energy includes this, on which the methods can differ much. acac is acetylacetonate.", "r²SCAN+rVV10": -0.32, "HSE06-D3(BJ)": -0.42, "rev-vdW-DF2": -0.16, "RPBE": 0.74, "ωB97M-V": -0.42}, {"member": "2", "note": "[In with 1 acac] + Hacac → [In with 2 acac] + HF. With 1 acac, 1 of the surface's own F has gone to a new site, and that state's energy includes this, on which the methods can differ much. With 2 acac, 2 of the surface's own F have gone to new sites, and that state's energy includes this, on which the methods can differ much. acac is acetylacetonate. By a learned potential, the surface with 2 acac on its In atom and 2 F fewer is metastable by about 0.6 eV.", "r²SCAN+rVV10": 0.22, "HSE06-D3(BJ)": 0.09, "rev-vdW-DF2": 0.42, "RPBE": 1.58, "ωB97M-V": 0.08}, {"member": "3", "note": "[In with 2 acac] + Hacac → [In with 3 acac] + HF. With 2 acac, 2 of the surface's own F have gone to new sites, and that state's energy includes this, on which the methods can differ much. With 3 acac, 3 of the surface's own F have gone to new sites, and that state's energy includes this, on which the methods can differ much. acac is acetylacetonate. By a learned potential, the surface with 3 acac on its In atom and 3 F fewer is metastable by about 1.6 eV.", "r²SCAN+rVV10": 0.58, "HSE06-D3(BJ)": 0.5, "rev-vdW-DF2": 0.76, "RPBE": 2.02, "ωB97M-V": 0.43}], "agreement": {"margin": 0.03, "all methods but RPBE": {"on_each_member's_sign": {"agree": 3, "disagree": 0}, "on_each_pair's_order": {"agree": 3, "disagree": 0}}, "all methods": {"on_each_member's_sign": {"agree": 2, "disagree": 1}, "on_each_pair's_order": {"agree": 3, "disagree": 0}}, "HSE06-D3(BJ) against r²SCAN+rVV10": {"on_each_member's_sign": {"agree": 3, "disagree": 0}, "on_each_pair's_order": {"agree": 3, "disagree": 0}, "mean_difference": -0.103, "mean_absolute_difference_as_percent_of_the_mean_size": 27.7, "mean_absolute_difference_in_changes_between_members_as_percent_of_their_mean_size": 5.6}, "rev-vdW-DF2 against r²SCAN+rVV10": {"on_each_member's_sign": {"agree": 3, "disagree": 0}, "on_each_pair's_order": {"agree": 3, "disagree": 0}, "mean_difference": 0.18, "mean_absolute_difference_as_percent_of_the_mean_size": 48.2, "mean_absolute_difference_in_changes_between_members_as_percent_of_their_mean_size": 4.4}, "ωB97M-V against r²SCAN+rVV10": {"on_each_member's_sign": {"agree": 3, "disagree": 0}, "on_each_pair's_order": {"agree": 3, "disagree": 0}, "mean_difference": -0.13, "mean_absolute_difference_as_percent_of_the_mean_size": 34.8, "mean_absolute_difference_in_changes_between_members_as_percent_of_their_mean_size": 5.6}, "RPBE against r²SCAN+rVV10": {"on_each_member's_sign": {"agree": 2, "disagree": 1}, "on_each_pair's_order": {"agree": 3, "disagree": 0}, "mean_difference": 1.29, "mean_absolute_difference_as_percent_of_the_mean_size": 344.6, "mean_absolute_difference_in_changes_between_members_as_percent_of_their_mean_size": 42.2}}}, {"quantity": "the energy for the atom to leave with its ligands, in eV", "methods_and_checks": ["A model of a step in thermal atomic layer etching. Materials and reagents are varied systematically, so this pair needn't be a known or workable etch. Each value is the energy of its equation's right side less the left, so a large positive one is a very unfavourable step. What isn't in square brackets is a gas. Each gas is the one written molecule, though some would condense or form dimers, as those of Al and Ga do strongly. Plane-wave PAW DFT, with no zero-point terms. Learned potentials proposed the structures, r²SCAN+rVV10 converged them, and any other method is a single point on those. RPBE has no dispersion term, so can put a state that dispersion binds, as it does a large adsorbed molecule, far too high. This sort missed our check against the temperatures at which chlorosilanes and TiCl₄ begin to etch fluoride powders, which tests only an order. Over 17 cases, the energy of an atom's whole removal from one flat face in r²SCAN+rVV10 put 28 of 38 like pairs (74%) in the measured order, where the mark was 75% and chance gives 50%. Those cases rest on seven slabs, and no other ligand or sort of surface was tested. With two or more ligands on the atom, one search alone can miss a far lower form. "], "members": [{"member": "1", "note": "[In with 1 acac] → [vacancy] + InF₂(acac). With 1 acac, 1 of the surface's own F has gone to a new site, and that state's energy includes this, on which the methods can differ much.", "r²SCAN+rVV10": 6.02, "HSE06-D3(BJ)": 5.64, "rev-vdW-DF2": 4.91, "RPBE": 2.51, "ωB97M-V": 6.1}, {"member": "2", "note": "[In with 2 acac] → [vacancy] + InF(acac)₂. With 2 acac, 2 of the surface's own F have gone to new sites, and that state's energy includes this, on which the methods can differ much. By a learned potential, the surface with 2 acac on its In atom and 2 F fewer is metastable by about 0.6 eV.", "r²SCAN+rVV10": 5.4, "HSE06-D3(BJ)": 5.2, "rev-vdW-DF2": 4.23, "RPBE": 0.87, "ωB97M-V": 5.6}, {"member": "3", "note": "[In with 3 acac] → [vacancy] + In(acac)₃. With 3 acac, 3 of the surface's own F have gone to new sites, and that state's energy includes this, on which the methods can differ much. By a learned potential, the surface with 3 acac on its In atom and 3 F fewer is metastable by about 1.6 eV.", "r²SCAN+rVV10": 4.48, "HSE06-D3(BJ)": 4.4, "rev-vdW-DF2": 3.25, "RPBE": -1.11, "ωB97M-V": 4.79}], "agreement": {"margin": 0.03, "all methods but RPBE": {"on_each_member's_sign": {"agree": 3, "disagree": 0}, "on_each_pair's_order": {"agree": 3, "disagree": 0}}, "all methods": {"on_each_member's_sign": {"agree": 2, "disagree": 1}, "on_each_pair's_order": {"agree": 3, "disagree": 0}}, "HSE06-D3(BJ) against r²SCAN+rVV10": {"on_each_member's_sign": {"agree": 3, "disagree": 0}, "on_each_pair's_order": {"agree": 3, "disagree": 0}, "mean_difference": -0.22, "mean_absolute_difference_as_percent_of_the_mean_size": 4.2, "mean_absolute_difference_in_changes_between_members_as_percent_of_their_mean_size": 19.5}, "rev-vdW-DF2 against r²SCAN+rVV10": {"on_each_member's_sign": {"agree": 3, "disagree": 0}, "on_each_pair's_order": {"agree": 3, "disagree": 0}, "mean_difference": -1.17, "mean_absolute_difference_as_percent_of_the_mean_size": 22.1, "mean_absolute_difference_in_changes_between_members_as_percent_of_their_mean_size": 7.8}, "ωB97M-V against r²SCAN+rVV10": {"on_each_member's_sign": {"agree": 3, "disagree": 0}, "on_each_pair's_order": {"agree": 3, "disagree": 0}, "mean_difference": 0.197, "mean_absolute_difference_as_percent_of_the_mean_size": 3.7, "mean_absolute_difference_in_changes_between_members_as_percent_of_their_mean_size": 14.9}, "RPBE against r²SCAN+rVV10": {"on_each_member's_sign": {"agree": 2, "disagree": 1}, "on_each_pair's_order": {"agree": 3, "disagree": 0}, "mean_difference": -4.54, "mean_absolute_difference_as_percent_of_the_mean_size": 85.7, "mean_absolute_difference_in_changes_between_members_as_percent_of_their_mean_size": 135.1}}}, {"quantity": "the energy of the whole removal from this site, in eV", "methods_and_checks": ["A model of a step in thermal atomic layer etching. Materials and reagents are varied systematically, so this pair needn't be a known or workable etch. Each value is the energy of its equation's right side less the left, so a large positive one is a very unfavourable step. What isn't in square brackets is a gas. Each gas is the one written molecule, though some would condense or form dimers, as those of Al and Ga do strongly. Plane-wave PAW DFT, with no zero-point terms. Learned potentials proposed the structures, r²SCAN+rVV10 converged them, and any other method is a single point on those. RPBE has no dispersion term, so can put a state that dispersion binds, as it does a large adsorbed molecule, far too high. This sort missed our check against the temperatures at which chlorosilanes and TiCl₄ begin to etch fluoride powders, which tests only an order. Over 17 cases, the energy of an atom's whole removal from one flat face in r²SCAN+rVV10 put 28 of 38 like pairs (74%) in the measured order, where the mark was 75% and chance gives 50%. Those cases rest on seven slabs, and no other ligand or sort of surface was tested. With two or more ligands on the atom, one search alone can miss a far lower form. "], "members": [{"member": "1", "note": "[surface] + Hacac → [vacancy] + InF₂(acac) + HF.", "r²SCAN+rVV10": 5.7, "HSE06-D3(BJ)": 5.22, "rev-vdW-DF2": 4.75, "RPBE": 3.25, "ωB97M-V": 5.68}, {"member": "2", "note": "[surface] + 2 Hacac → [vacancy] + InF(acac)₂ + 2 HF.", "r²SCAN+rVV10": 5.3, "HSE06-D3(BJ)": 4.87, "rev-vdW-DF2": 4.49, "RPBE": 3.19, "ωB97M-V": 5.26}, {"member": "3", "note": "[surface] + 3 Hacac → [vacancy] + In(acac)₃ + 3 HF.", "r²SCAN+rVV10": 4.96, "HSE06-D3(BJ)": 4.56, "rev-vdW-DF2": 4.27, "RPBE": 3.23, "ωB97M-V": 4.87}], "agreement": {"margin": 0.03, "all methods but RPBE": {"on_each_member's_sign": {"agree": 3, "disagree": 0}, "on_each_pair's_order": {"agree": 3, "disagree": 0}}, "all methods": {"on_each_member's_sign": {"agree": 3, "disagree": 0}, "on_each_pair's_order": {"agree": 1, "disagree": 1, "too_close_to_tell": 1}}, "HSE06-D3(BJ) against r²SCAN+rVV10": {"on_each_member's_sign": {"agree": 3, "disagree": 0}, "on_each_pair's_order": {"agree": 3, "disagree": 0}, "mean_difference": -0.437, "mean_absolute_difference_as_percent_of_the_mean_size": 8.2, "mean_absolute_difference_in_changes_between_members_as_percent_of_their_mean_size": 10.8}, "rev-vdW-DF2 against r²SCAN+rVV10": {"on_each_member's_sign": {"agree": 3, "disagree": 0}, "on_each_pair's_order": {"agree": 3, "disagree": 0}, "mean_difference": -0.817, "mean_absolute_difference_as_percent_of_the_mean_size": 15.4, "mean_absolute_difference_in_changes_between_members_as_percent_of_their_mean_size": 35.1}, "ωB97M-V against r²SCAN+rVV10": {"on_each_member's_sign": {"agree": 3, "disagree": 0}, "on_each_pair's_order": {"agree": 3, "disagree": 0}, "mean_difference": -0.05, "mean_absolute_difference_as_percent_of_the_mean_size": 0.9, "mean_absolute_difference_in_changes_between_members_as_percent_of_their_mean_size": 9.5}, "RPBE against r²SCAN+rVV10": {"on_each_member's_sign": {"agree": 3, "disagree": 0}, "on_each_pair's_order": {"agree": 1, "disagree": 1, "too_close_to_tell": 1}, "mean_difference": -2.1, "mean_absolute_difference_as_percent_of_the_mean_size": 39.4, "mean_absolute_difference_in_changes_between_members_as_percent_of_their_mean_size": 97.3}}}, {"quantity": "the energy to take up the last ligand from another reagent, in eV", "methods_and_checks": ["A model of a step in thermal atomic layer etching. Materials and reagents are varied systematically, so this pair needn't be a known or workable etch. Each value is the energy of its equation's right side less the left, so a large positive one is a very unfavourable step. What isn't in square brackets is a gas. Each gas is the one written molecule, though some would condense or form dimers, as those of Al and Ga do strongly. Plane-wave PAW DFT, with no zero-point terms. Learned potentials proposed the structures, r²SCAN+rVV10 converged them, and any other method is a single point on those. RPBE has no dispersion term, so can put a state that dispersion binds, as it does a large adsorbed molecule, far too high. This sort missed our check against the temperatures at which chlorosilanes and TiCl₄ begin to etch fluoride powders, which tests only an order. Over 17 cases, the energy of an atom's whole removal from one flat face in r²SCAN+rVV10 put 28 of 38 like pairs (74%) in the measured order, where the mark was 75% and chance gives 50%. Those cases rest on seven slabs, and no other ligand or sort of surface was tested. With two or more ligands on the atom, one search alone can miss a far lower form. "], "members": [{"member": "1", "note": "[surface] + Sn(acac)₂ → [In with 1 acac] + SnF(acac). With 1 acac, 1 of the surface's own F has gone to a new site, and that state's energy includes this, on which the methods can differ much.", "r²SCAN+rVV10": -0.55, "HSE06-D3(BJ)": -0.65, "rev-vdW-DF2": -0.42, "RPBE": 0.17, "ωB97M-V": -0.57}, {"member": "2", "note": "[In with 1 acac] + Sn(acac)₂ → [In with 2 acac] + SnF(acac). With 1 acac, 1 of the surface's own F has gone to a new site, and that state's energy includes this, on which the methods can differ much. With 2 acac, 2 of the surface's own F have gone to new sites, and that state's energy includes this, on which the methods can differ much. By a learned potential, the surface with 2 acac on its In atom and 2 F fewer is metastable by about 0.6 eV.", "r²SCAN+rVV10": -0.01, "HSE06-D3(BJ)": -0.14, "rev-vdW-DF2": 0.16, "RPBE": 1.01, "ωB97M-V": -0.07}, {"member": "3", "note": "[In with 2 acac] + Sn(acac)₂ → [In with 3 acac] + SnF(acac). With 2 acac, 2 of the surface's own F have gone to new sites, and that state's energy includes this, on which the methods can differ much. With 3 acac, 3 of the surface's own F have gone to new sites, and that state's energy includes this, on which the methods can differ much. By a learned potential, the surface with 3 acac on its In atom and 3 F fewer is metastable by about 1.6 eV.", "r²SCAN+rVV10": 0.36, "HSE06-D3(BJ)": 0.27, "rev-vdW-DF2": 0.5, "RPBE": 1.45, "ωB97M-V": 0.28}], "agreement": {"margin": 0.03, "all methods but RPBE": {"on_each_member's_sign": {"agree": 2, "disagree": 1}, "on_each_pair's_order": {"agree": 3, "disagree": 0}}, "all methods": {"on_each_member's_sign": {"agree": 1, "disagree": 2}, "on_each_pair's_order": {"agree": 3, "disagree": 0}}, "HSE06-D3(BJ) against r²SCAN+rVV10": {"on_each_member's_sign": {"agree": 2, "disagree": 0, "too_close_to_tell": 1}, "on_each_pair's_order": {"agree": 3, "disagree": 0}, "mean_difference": -0.107, "mean_absolute_difference_as_percent_of_the_mean_size": 34.8, "mean_absolute_difference_in_changes_between_members_as_percent_of_their_mean_size": 4.4}, "rev-vdW-DF2 against r²SCAN+rVV10": {"on_each_member's_sign": {"agree": 2, "disagree": 0, "too_close_to_tell": 1}, "on_each_pair's_order": {"agree": 3, "disagree": 0}, "mean_difference": 0.147, "mean_absolute_difference_as_percent_of_the_mean_size": 47.8, "mean_absolute_difference_in_changes_between_members_as_percent_of_their_mean_size": 4.4}, "ωB97M-V against r²SCAN+rVV10": {"on_each_member's_sign": {"agree": 2, "disagree": 0, "too_close_to_tell": 1}, "on_each_pair's_order": {"agree": 3, "disagree": 0}, "mean_difference": -0.0533, "mean_absolute_difference_as_percent_of_the_mean_size": 17.4, "mean_absolute_difference_in_changes_between_members_as_percent_of_their_mean_size": 6.6}, "RPBE against r²SCAN+rVV10": {"on_each_member's_sign": {"agree": 1, "disagree": 1, "too_close_to_tell": 1}, "on_each_pair's_order": {"agree": 3, "disagree": 0}, "mean_difference": 0.943, "mean_absolute_difference_as_percent_of_the_mean_size": 307.6, "mean_absolute_difference_in_changes_between_members_as_percent_of_their_mean_size": 40.7}}}, {"quantity": "the energy of the whole removal from this site by that reagent, in eV", "methods_and_checks": ["A model of a step in thermal atomic layer etching. Materials and reagents are varied systematically, so this pair needn't be a known or workable etch. Each value is the energy of its equation's right side less the left, so a large positive one is a very unfavourable step. What isn't in square brackets is a gas. Each gas is the one written molecule, though some would condense or form dimers, as those of Al and Ga do strongly. Plane-wave PAW DFT, with no zero-point terms. Learned potentials proposed the structures, r²SCAN+rVV10 converged them, and any other method is a single point on those. RPBE has no dispersion term, so can put a state that dispersion binds, as it does a large adsorbed molecule, far too high. This sort missed our check against the temperatures at which chlorosilanes and TiCl₄ begin to etch fluoride powders, which tests only an order. Over 17 cases, the energy of an atom's whole removal from one flat face in r²SCAN+rVV10 put 28 of 38 like pairs (74%) in the measured order, where the mark was 75% and chance gives 50%. Those cases rest on seven slabs, and no other ligand or sort of surface was tested. With two or more ligands on the atom, one search alone can miss a far lower form. "], "members": [{"member": "1", "note": "[surface] + Sn(acac)₂ → [vacancy] + InF₂(acac) + SnF(acac).", "r²SCAN+rVV10": 5.47, "HSE06-D3(BJ)": 4.99, "rev-vdW-DF2": 4.49, "RPBE": 2.69, "ωB97M-V": 5.53}, {"member": "2", "note": "[surface] + 2 Sn(acac)₂ → [vacancy] + InF(acac)₂ + 2 SnF(acac).", "r²SCAN+rVV10": 4.84, "HSE06-D3(BJ)": 4.41, "rev-vdW-DF2": 3.97, "RPBE": 2.06, "ωB97M-V": 4.96}, {"member": "3", "note": "[surface] + 3 Sn(acac)₂ → [vacancy] + In(acac)₃ + 3 SnF(acac).", "r²SCAN+rVV10": 4.28, "HSE06-D3(BJ)": 3.88, "rev-vdW-DF2": 3.49, "RPBE": 1.53, "ωB97M-V": 4.43}], "agreement": {"margin": 0.03, "all methods but RPBE": {"on_each_member's_sign": {"agree": 3, "disagree": 0}, "on_each_pair's_order": {"agree": 3, "disagree": 0}}, "all methods": {"on_each_member's_sign": {"agree": 3, "disagree": 0}, "on_each_pair's_order": {"agree": 3, "disagree": 0}}, "HSE06-D3(BJ) against r²SCAN+rVV10": {"on_each_member's_sign": {"agree": 3, "disagree": 0}, "on_each_pair's_order": {"agree": 3, "disagree": 0}, "mean_difference": -0.437, "mean_absolute_difference_as_percent_of_the_mean_size": 9.0, "mean_absolute_difference_in_changes_between_members_as_percent_of_their_mean_size": 6.7}, "rev-vdW-DF2 against r²SCAN+rVV10": {"on_each_member's_sign": {"agree": 3, "disagree": 0}, "on_each_pair's_order": {"agree": 3, "disagree": 0}, "mean_difference": -0.88, "mean_absolute_difference_as_percent_of_the_mean_size": 18.1, "mean_absolute_difference_in_changes_between_members_as_percent_of_their_mean_size": 16.0}, "ωB97M-V against r²SCAN+rVV10": {"on_each_member's_sign": {"agree": 3, "disagree": 0}, "on_each_pair's_order": {"agree": 3, "disagree": 0}, "mean_difference": 0.11, "mean_absolute_difference_as_percent_of_the_mean_size": 2.3, "mean_absolute_difference_in_changes_between_members_as_percent_of_their_mean_size": 7.6}, "RPBE against r²SCAN+rVV10": {"on_each_member's_sign": {"agree": 3, "disagree": 0}, "on_each_pair's_order": {"agree": 3, "disagree": 0}, "mean_difference": -2.77, "mean_absolute_difference_as_percent_of_the_mean_size": 57.0, "mean_absolute_difference_in_changes_between_members_as_percent_of_their_mean_size": 2.5}}}]}